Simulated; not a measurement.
{"material": "amorphous SiO₂/largely crystalline HfO₂ with an oxide layer of Gd, at 10.9×10¹⁴ cations/cm²", "family": "thinner and thicker dipole layers between amorphous silica and largely crystalline hafnia", "design": {"dopant": "Gd", "codopant": null, "share": 50, "cations": 12}, "added_cations_1e14_per_cm2": {"Gd": 10.88}, "method": "Learned potentials made this structure. NEP89 quenched the two films, and PET-MAD relaxed them, and then, with every mass set to 25 u, melted the middle of the stack at 5000 K, held it at 3200 K for 4.5 ps, cooled it to 1400 K in 9 ps and then to 100 K, and relaxed it. r²SCAN in VASP at 420 eV (PAW, Γ point, dipole correction) then relaxed it for up to 12 steps, towards 0.12 eV/Å. Atoms tagged 0 stayed where the potentials put them, and those tagged 2 moved as one body. A threshold shift is the vacuum step of a blank, which is the same stack with a layer of HfO₂, less this stack's. The learned potential is poor for open 4f shells, so it melted Y in place of Gd, and only the DFT relaxation tells the two apart. There Gd is trivalent, with its 4f electrons held in the core, so their levels are left out of the gap. Our DFT code has no PAW file of Eu, Gd or Yb with 4f in the core, so VASP calculated these cells. The undoped ones are our DFT code's. The blank's layer has as many cations as this one. What HSE06 adds to the blank is taken from a blank with eight. No cell was tested for whether bonds still join the silica to the hafnia.", "check_against_measurements": "At this dose the method failed its check. With La, Al and Y, mean shifts from the blank were 0.37 V off, where predicting no shift gives 0.29, though the three came out in the measured order. From the stack with no layer, which wasn't the check's zero, they were 0.20 V off. The measured values were interpolated or scaled from other doses, and the other elements and quantities are unchecked at this one. Measured with Gd alone, in other stacks: about −0.35 V from a cap of unknown dose, though +0.11 V without the gate's silicon overlayer (Caraveo-Frescas et al., Applied Physics Letters, 2012).", "limits": "There is no silicon channel, gate metal or fixed charge, and the layer was put at the interface by hand. The potentials have no explicit long-range electrostatics. PET-MAD's energies favour large dipoles more than r²SCAN's do, so it probably exaggerates differences between layers. The slab's free faces can set its gap. The melt's height is fixed by an assumed volume for each oxide, which the added thickness mostly repeats.", "note": "This is one small glass. Its step scatters from glass to glass by 0.6 to 1.2 V, depending on the layer, so only the mean of many is a prediction. A state's shares are of its weight inside VASP's PAW spheres, and another division would give other shares.", "zero_of_the_shifts": "The blank only adds HfO₂ to HfO₂, which should shift nothing, yet its vacuum step lies 0.41 ± 0.05 V from that of the stack with no layer, for an unknown cause. So the zero of these shifts is unsure by about that much, and those from the blank were mostly more negative than the measured ones.", "threshold_shift_of_all_cells_V": {"mean": -0.701, "standard_error": 0.078, "cells": 128, "mean_from_the_stack_with_no_layer": -0.291}, "r2SCAN": {"vacuum_step_hafnia_less_silica_eV": -1.204, "slab_gap_eV": 4.212, "highest_filled_state_shares": {"O": 0.95, "Si": 0.0, "Hf": 0.05, "Gd": 0.01}, "lowest_empty_state_shares": {"O": 0.2, "Si": 0.01, "Hf": 0.68, "Gd": 0.1}, "threshold_shift_V": -0.6, "largest_force_left_eV_per_angstrom": 0.296, "dopants": {"Gd": {"effective_coordination_number": 5.23, "oxygen_bond_angstrom": 2.277, "share_of_its_oxygens_on_Si": 0.38, "share_of_its_oxygens_on_Hf": 0.55}}, "Si_O_Si_bridges": 40, "oxygens_on_one_Si": 16, "O_O_bonds": 0}, "structure_from_the_learned_potentials": {"cell_angstrom": [10.5, 10.5, 31.0], "elements": "O O Si O O O O Si O O O Si O O O Si O Si Si O O O O O O O Si O Si Si O O O Si O O Si O Si O Si O O O O Si O O Si O Si O O O O Si O O Si O O Si Si O O Si Si O Si Si O O O O Hf O O O O O O O O O Hf Hf O Hf Hf O O Hf O Hf O O O Hf O Hf Hf O O O O O O Hf Hf O O O Hf Hf O O Hf O Hf O O Hf O O O Hf O O O O Hf Hf O Hf O O O Hf O O O O Hf Hf Gd Gd O Gd O O Gd O O O O O O Gd Gd Gd O O Gd Gd Gd O O Gd O Gd O O O O", "tags": "100010011000011001001011001001101010111110011001111100111000010011110011221211122212221211122112112121212221221112121211222212211112221121112121111111111111111111111111111111", "positions_angstrom": [[6.343, 9.08, 10.113], [10.329, 9.98, 5.656], [3.38, 1.358, 6.36], [6.757, 5.049, 8.553], [0.895, 9.462, 10.092], [6.169, 8.656, 5.856], [4.841, 9.188, 8.039], [2.4, 1.322, 15.219], [6.508, 6.294, 13.493], [3.032, 5.545, 5.431], [8.821, 7.913, 5.732], [7.364, 7.682, 6.4], [7.902, 3.769, 6.584], [8.112, 7.372, 10.591], [3.372, 1.896, 10.648], [0.332, 0.782, 6.475], [10.494, 8.426, 7.765], [4.281, 2.06, 9.299], [10.331, 9.633, 8.854], [9.469, 2.91, 8.581], [9.053, 5.09, 10.158], [4.723, 3.605, 9.181], [5.089, 4.167, 13.593], [5.476, 0.947, 9.429], [10.488, 4.592, 6.876], [1.016, 7.548, 5.466], [9.979, 3.815, 9.825], [3.54, 8.05, 6.094], [9.413, 3.357, 7.02], [6.303, 4.908, 12.741], [8.854, 7.631, 15.852], [0.295, 0.471, 8.078], [9.746, 2.887, 11.169], [10.304, 8.426, 6.134], [9.414, 6.154, 12.641], [1.853, 0.997, 6.039], [0.761, 8.401, 11.347], [5.856, 5.068, 11.158], [3.455, 0.527, 11.504], [7.601, 3.888, 12.731], [9.359, 9.218, 15.956], [9.912, 2.078, 6.152], [6.963, 6.157, 6.096], [7.153, 2.966, 10.384], [0.917, 4.436, 9.355], [3.625, 4.202, 6.198], [1.872, 6.428, 7.597], [1.893, 7.948, 12.471], [7.695, 8.444, 9.486], [3.774, 9.776, 10.447], [6.163, 4.185, 9.825], [8.127, 10.236, 15.576], [3.558, 1.579, 7.966], [3.666, 2.724, 5.508], [1.058, 5.732, 15.298], [5.092, 9.86, 9.478], [4.68, 0.314, 12.582], [4.324, 0.111, 5.892], [2.386, 6.914, 6.113], [5.187, 4.408, 6.565], [7.48, 7.823, 7.999], [9.321, 6.409, 11.074], [4.714, 9.126, 6.437], [2.556, 3.998, 7.421], [3.576, 2.41, 14.878], [5.065, 3.146, 14.834], [8.155, 2.75, 11.701], [2.141, 0.224, 12.398], [6.7, 4.818, 6.942], [1.29, 4.928, 7.833], [5.044, 3.772, 16.376], [8.803, 9.641, 9.377], [6.315, 5.8, 25.504], [1.065, 8.554, 23.744], [4.134, 2.35, 17.529], [1.057, 5.826, 23.552], [4.422, 7.311, 16.296], [1.43, 1.971, 19.502], [4.667, 4.747, 19.923], [4.569, 8.555, 23.732], [4.568, 0.58, 23.547], [6.315, 0.549, 25.5], [4.614, 7.358, 19.481], [2.813, 5.801, 25.498], [9.818, 9.673, 24.041], [8.063, 1.836, 25.137], [2.878, 4.668, 21.88], [8.064, 7.085, 25.134], [1.081, 0.914, 21.45], [4.68, 9.976, 19.897], [8.231, 7.377, 19.732], [4.565, 1.838, 25.131], [4.564, 3.304, 23.742], [4.539, 0.753, 21.435], [6.372, 4.668, 21.92], [9.815, 8.238, 25.569], [0.758, 10.06, 19.926], [8.03, 0.831, 21.424], [6.313, 8.241, 25.556], [4.545, 6.15, 21.426], [4.565, 7.09, 25.126], [9.802, 1.898, 21.326], [6.313, 2.99, 25.565], [7.873, 4.723, 19.76], [1.061, 3.301, 23.741], [9.812, 5.796, 25.504], [8.071, 8.55, 23.744], [9.762, 8.617, 20.385], [9.81, 4.42, 24.034], [9.812, 2.988, 25.562], [7.648, 2.052, 19.588], [9.735, 4.73, 21.866], [8.099, 5.985, 21.437], [2.811, 4.422, 24.034], [9.762, 9.945, 21.952], [2.818, 8.24, 25.555], [0.895, 0.459, 18.103], [9.818, 0.548, 25.513], [2.778, 3.554, 20.153], [2.807, 7.131, 21.537], [2.812, 2.99, 25.561], [2.818, 9.673, 24.03], [8.07, 0.574, 23.556], [4.566, 5.825, 23.549], [6.312, 7.193, 21.467], [1.063, 1.837, 25.133], [2.819, 0.549, 25.498], [0.985, 1.78, 14.642], [2.871, 2.016, 21.559], [6.224, 1.978, 21.689], [6.301, 3.435, 20.305], [6.315, 4.422, 24.036], [8.061, 3.297, 23.741], [1.062, 7.087, 25.133], [9.832, 9.526, 17.502], [0.047, 9.394, 14.871], [8.062, 5.825, 23.552], [0.984, 6.034, 21.419], [4.574, 2.304, 19.509], [9.748, 7.239, 21.827], [1.06, 0.578, 23.552], [9.768, 1.636, 17.882], [6.321, 9.673, 24.03], [6.287, 8.673, 19.981], [8.624, 6.238, 17.858], [6.65, 0.336, 13.8], [6.241, 2.097, 14.724], [2.733, 8.687, 19.967], [10.102, 9.015, 12.31], [5.458, 0.954, 17.185], [6.507, 7.295, 15.348], [5.504, 9.149, 14.646], [0.8, 7.413, 19.824], [2.252, 1.672, 16.87], [2.956, 10.313, 15.169], [9.936, 4.571, 17.662], [8.107, 9.966, 19.896], [3.564, 9.083, 13.53], [7.725, 0.479, 17.832], [4.666, 5.791, 17.746], [2.544, 9.689, 17.963], [2.774, 10.0, 21.839], [10.483, 0.464, 13.12], [9.743, 3.263, 19.499], [1.113, 4.085, 16.498], [6.348, 9.925, 21.839], [2.949, 4.083, 17.991], [0.117, 7.166, 14.054], [6.725, 5.924, 17.079], [4.485, 9.421, 16.951], [8.281, 1.313, 12.49], [1.086, 4.602, 20.006], [6.505, 8.995, 17.957], [0.239, 7.056, 10.583]]}, "structure_after_r2SCAN": {"cell_angstrom": [10.5, 10.5, 31.0], "elements": "O O Si O O O O Si O O O Si O O O Si O Si Si O O O O O O O Si O Si Si O O O Si O O Si O Si O Si O O O O Si O O Si O Si O O O O Si O O Si O O Si Si O O Si Si O Si Si O O O O Hf O O O O O O O O O Hf Hf O Hf Hf O O Hf O Hf O O O Hf O Hf Hf O O O O O O Hf Hf O O O Hf Hf O O Hf O Hf O O Hf O O O Hf O O O O Hf Hf O Hf O O O Hf O O O O Hf Hf Gd Gd O Gd O O Gd O O O O O O Gd Gd Gd O O Gd Gd Gd O O Gd O Gd O O O O", "tags": "100010011000011001001011001001101010111110011001111100111000010011110011221211122212221211122112112121212221221112121211222212211112221121112121111111111111111111111111111111", "positions_angstrom": [[6.317, 9.118, 10.104], [10.329, 9.98, 5.656], [3.38, 1.358, 6.36], [6.757, 5.049, 8.553], [0.879, 9.489, 10.086], [6.169, 8.656, 5.856], [4.841, 9.188, 8.039], [2.15, 1.572, 14.987], [6.421, 6.501, 13.353], [3.032, 5.545, 5.431], [8.821, 7.913, 5.732], [7.364, 7.682, 6.4], [7.902, 3.769, 6.584], [8.026, 7.369, 10.588], [3.22, 1.925, 10.555], [0.332, 0.782, 6.475], [10.494, 8.426, 7.765], [4.242, 2.081, 9.299], [10.331, 9.633, 8.854], [9.469, 2.91, 8.581], [9.024, 5.115, 10.083], [4.723, 3.605, 9.181], [4.998, 4.359, 13.536], [5.431, 0.968, 9.479], [10.488, 4.592, 6.876], [1.016, 7.548, 5.466], [9.97, 3.842, 9.81], [3.54, 8.05, 6.094], [9.413, 3.357, 7.02], [6.229, 5.073, 12.68], [8.599, 7.802, 15.675], [0.295, 0.471, 8.078], [9.706, 2.97, 11.186], [10.304, 8.426, 6.134], [9.404, 6.138, 12.575], [1.853, 0.997, 6.039], [0.663, 8.423, 11.316], [5.787, 5.161, 11.099], [3.253, 0.548, 11.403], [7.519, 4.027, 12.702], [9.035, 9.402, 15.819], [9.912, 2.078, 6.152], [6.963, 6.157, 6.096], [7.106, 3.034, 10.374], [0.916, 4.449, 9.356], [3.625, 4.202, 6.198], [1.872, 6.428, 7.597], [1.74, 7.93, 12.449], [7.663, 8.461, 9.483], [3.698, 9.783, 10.399], [6.12, 4.235, 9.81], [7.786, 10.334, 15.345], [3.558, 1.579, 7.966], [3.666, 2.724, 5.508], [0.959, 5.841, 15.194], [5.048, 9.878, 9.479], [4.443, 0.466, 12.508], [4.324, 0.111, 5.892], [2.386, 6.914, 6.113], [5.187, 4.408, 6.565], [7.48, 7.823, 7.999], [9.268, 6.425, 11.017], [4.714, 9.126, 6.437], [2.556, 3.998, 7.421], [3.411, 2.625, 14.829], [4.916, 3.367, 14.796], [8.098, 2.89, 11.68], [1.914, 0.225, 12.235], [6.7, 4.818, 6.942], [1.29, 4.928, 7.833], [4.757, 4.041, 16.305], [8.795, 9.639, 9.37], [5.692, 6.134, 25.132], [0.442, 8.888, 23.372], [3.643, 2.647, 17.288], [0.434, 6.16, 23.18], [3.877, 7.657, 15.75], [0.842, 2.266, 19.168], [4.072, 5.046, 19.561], [3.946, 8.89, 23.36], [3.945, 0.914, 23.175], [5.693, 0.884, 25.128], [4.009, 7.686, 19.052], [2.19, 6.135, 25.126], [9.195, 10.008, 23.669], [7.44, 2.171, 24.764], [2.289, 4.962, 21.526], [7.441, 7.42, 24.762], [0.494, 1.233, 21.121], [4.099, 10.287, 19.505], [7.593, 7.72, 19.471], [3.942, 2.172, 24.758], [3.941, 3.638, 23.369], [3.947, 1.077, 21.058], [5.748, 4.991, 21.564], [9.192, 8.572, 25.196], [0.193, 10.369, 19.632], [7.427, 1.151, 21.077], [5.69, 8.575, 25.184], [3.932, 6.428, 21.068], [3.942, 7.424, 24.753], [9.209, 2.179, 20.993], [5.69, 3.325, 25.193], [7.29, 5.052, 19.448], [0.438, 3.635, 23.369], [9.189, 6.13, 25.132], [7.448, 8.884, 23.371], [9.158, 8.954, 20.022], [9.187, 4.754, 23.662], [9.189, 3.323, 25.189], [7.074, 2.378, 19.255], [9.12, 5.056, 21.509], [7.49, 6.327, 21.107], [2.189, 4.756, 23.662], [9.136, 10.246, 21.597], [2.195, 8.574, 25.183], [0.374, 0.723, 17.803], [9.195, 0.882, 25.141], [2.181, 3.851, 19.825], [2.194, 7.395, 21.192], [2.19, 3.324, 25.189], [2.195, 10.007, 23.658], [7.448, 0.909, 23.184], [3.943, 6.16, 23.176], [5.661, 7.497, 21.107], [0.44, 2.171, 24.761], [2.196, 0.883, 25.126], [0.804, 2.093, 14.306], [2.258, 2.325, 21.231], [5.637, 2.297, 21.343], [5.715, 3.758, 19.974], [5.692, 4.756, 23.663], [7.438, 3.631, 23.369], [0.439, 7.422, 24.76], [9.33, 9.713, 17.405], [-0.2, 9.662, 14.846], [7.439, 6.159, 23.18], [0.351, 6.34, 21.061], [3.98, 2.571, 19.282], [9.145, 7.56, 21.466], [0.438, 0.913, 23.18], [9.282, 1.895, 17.44], [5.699, 10.007, 23.658], [5.711, 8.969, 19.656], [8.111, 6.509, 17.652], [6.377, 0.608, 13.62], [6.117, 2.332, 14.777], [2.125, 8.962, 19.649], [9.97, 9.029, 12.245], [4.93, 1.226, 16.991], [6.231, 7.662, 15.151], [5.272, 9.493, 14.554], [0.161, 7.691, 19.472], [1.827, 1.868, 16.619], [2.673, 10.564, 14.954], [9.35, 4.81, 17.308], [7.499, 10.294, 19.568], [3.353, 9.095, 13.532], [7.182, 0.774, 17.466], [4.036, 6.1, 17.305], [1.891, 9.875, 17.618], [2.192, 10.328, 21.489], [10.274, 0.581, 12.948], [9.146, 3.53, 19.146], [0.548, 4.115, 16.219], [5.724, 10.247, 21.475], [2.392, 4.284, 17.676], [-0.048, 7.298, 14.035], [6.159, 6.314, 16.859], [3.98, 9.684, 16.8], [8.161, 1.444, 12.427], [0.498, 4.902, 19.663], [6.028, 9.227, 17.644], [0.145, 7.116, 10.485]]}, "run_times": ["melt and quench of 2 cells with the learned potential PET-MAD, 64 runs (174 atoms): 2,160 to 6,438 s each on 4 vCPUs (AMD EPYC, Intel Xeon).", "r²SCAN relaxation in VASP, 128 runs (174 atoms): 1,332 to 7,507 s each on 16 vCPUs (AMD EPYC, Intel Xeon).", "HSE06 single point in VASP, 4 runs (174 atoms): 1,498 to 1,744 s each on 16 vCPUs (AMD EPYC)."]}